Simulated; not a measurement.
{"property": "core-level binding energies and their shifts (XPS)", "surface": "bare C54-TiSi₂(001)", "species": "NMe3 (trimethylamine), adsorbed whole. Its N is bonded to 1 Ti of the surface.", "structure_from": "r²SCAN+rVV10 in our DFT code relaxed it, after a search with a learned potential. It's the lowest structure found in which the adsorbate stays whole, and its reactions, which may lead lower, weren't searched for. In that functional it lies at -1.29 eV from the clean slab and the free adsorbate.", "series": ["Core levels after adsorption of ammonia and the methylamines on bare C54-TiSi₂(001), changing the number of methyl groups", "Core levels after adsorption of NMe3 on bare silicides and aluminides, changing the compound"], "slab": "The slab was cut from the bulk crystal, with 4 atomic layers. The lowest 2 are held at the bulk's places. Here its cell has 32 Ti, 64 Si, 3 C, N and 9 H in all, on 1.57 nm², which makes 0.64 of the added species per nm². This four-layer slab takes a slight (2×1) distortion, which is calculated and not a measured one. The clean face is metastable, as a rearranged form of a slab of 96 atoms lies about 1.1 eV lower in r²SCAN+rVV10.", "definition": "A binding energy is the energy that takes one electron out of that atom's core shell, with the other electrons relaxed and the nuclei held, as in the main line of an X-ray photoelectron spectrum (XPS). It counts from the Fermi level. For a shift from a gas, the clean face's work function is added. A shift is this line less the other, so that a positive one is a higher binding energy. Its initial-state part is the change in the depth of the shell's Kohn–Sham level without a hole, and its final-state part is the rest, which is negative where the hole is better screened. Satellites, multiplets and vibrations are left out.", "method": "Plane-wave PAW DFT in VASP 6.6.1, in r²SCAN, RPBE and PBEsol, all on that one structure, with a cutoff of 450 eV, real-space projectors, Gaussian smearing of 0.15 eV, a Γ-centred 3×3 mesh, and the Coulomb kernel cut off across the vacuum. The PAW files are Ti_sv, Si_GW, C, N_GW and H. Each energy is the difference of two self-consistent total energies, with and without the hole (ΔSCF). The hole is spherical and has no spin, and the rest of the core is frozen. The runs have no spin. The electron goes to the Fermi level. Our own classical correction, for a charge and its mirror image with the calculated dipole, takes out the repulsion of the hole's periodic images. Charges are Bader's, from critic2, and count the hole's own. They're only a rough guide to a shift, since a hole makes its atom's basin swell, and the border between two atoms of one element moves easily. So a species' gain of Bader electrons overstates what the hole draws from the slab, most of all where its atom is bonded to the surface. A bond here is a distance within about 0.4 Å of the sum of two covalent radii.", "scale": "The calculation gives only differences, so each functional is made to match one measured line of each element, which no shift depends on: N 1s at 405.52 eV in NH3 gas (as given by Jana and Herbert, 2023); C 1s at 290.84 eV in CH4 gas (as given by Wang and Chong, 2025); Ti 2p3/2 at 453.8 eV from the Fermi level in titanium (as given by the X-Ray Data Booklet); Si 2p3/2 at 107.1 eV in SiH4 gas (our estimate from the 107.3 eV that Ozaki et al., 2016 give for Si 2p, which we take for the doublet's centre).", "known_errors": "Our lab check was on faces of metals, clean and with atoms or small molecules. r²SCAN missed 19 measured shifts of the substrate's own top atoms by 0.07 eV on average, or 20% of their mean size (RPBE by 0.06 eV and PBEsol by 0.06 eV), and by 0.1 at most, and had the right sign in 15 of the 15 of 0.2 eV or more. It missed 34 binding energies by 0.20 eV on average, or 0.05% (RPBE by 0.26 eV and PBEsol by 0.27 eV), and by 0.7 at most. In a change of those from one species or surface to another it missed by 0.29 eV, or 23% of the changes' mean size. That met our own marks. It had no case like this one, with such a species on this sort of substrate, so these values' errors may be larger. The scale of Ti is set in a metallic crystal, and carries over to other materials less well. On such scales r²SCAN's binding energies of gases were off from measurements by -0.1 to +0.1 eV for Sn, -1.2 to -0.3 eV for Ti, -1.1 to -0.3 eV for Cr, +0.3 to +0.4 eV for Fe and +0.2 to +0.9 eV for Co (at most 0.3%), and no other element was tested. A distance between such a line and another element's has that error too, and shifts between like compounds should be surer. On the molecules by which we chose the PAW files, r²SCAN's shifts differed on average from those of all-electron PySCF, whose whole core relaxes, by 0.04 eV for N (1%; 8 molecules; 0.02 eV in the final-state part alone), 0.05 eV for C (1%; 10 molecules; 0.03 eV in the final-state part alone), 0.09 eV for Ti (3%; 3 molecules; 0.10 eV in the final-state part alone) and 0.18 eV for Si (7%; 6 molecules; 0.11 eV in the final-state part alone). In tests on Al, Cu or Ru, a line moved by 0.02 eV on average and 0.07 at most with the holes twice as far apart, at the same coverage (6 holes, in PBEsol); by 0.01 eV on average and 0.02 at most with a finer k-mesh (6 holes, in PBEsol); by 0.04 eV on average and 0.14 at most with a cutoff of 600 eV and exact projectors (6 holes, in r²SCAN). At the top of a tall species the holes' distance moved one by 0.11 eV. No thicker slab of a metal was tested. No shift of a surface species from a free molecule was checked against measurements, and such a one also has the error of the face's vacuum level. The lines are for this coverage, and include the field of the species in the other cells. In three PBEsol tests outside metals, a quarter of the coverage moved a line by 0.14 to 0.37 eV, or 14 to 27% of the species' change to the vacuum level. A line also depends on its structure: bonds 0.02 Å shorter moved one molecule's Hf 4f by 0.22 eV.", "substrate": {"about": "Its own lines are of a hole in a supercell of 108 atoms of the bulk crystal, at the slab's calculated lattice. The scales' crystals have lattices of their own, so even a pure metal's line can differ a little from the one that sets its scale.", "binding_energy_eV": {"Ti 2p3/2": {"r²SCAN": 453.35, "RPBE": 453.39, "PBEsol": 453.36}, "Si 2p3/2": {"r²SCAN": 98.97, "RPBE": 99.08, "PBEsol": 99.16}}, "clean_face's_work_function_eV": {"r²SCAN": 3.76, "RPBE": 3.66, "PBEsol": 3.84}, "work_function_with_the_species_in_r²SCAN_eV": 3.22}, "lines": [{"line": "N 1s", "atom": "N1", "which_is": "N in NMe3, bonded to 3 C, and to Ti of the surface", "atoms_like_it_with_itself": 1, "bond_lengths_ang": {"C": [1.48, 1.48, 1.48], "surface Ti": [2.4]}, "height_over_the_clean_face's_outermost_heavy_atom_ang": 2.5, "binding_energy_eV": {"r²SCAN": 400.77, "RPBE": 400.74, "PBEsol": 400.82}, "shifts": [{"from": "free NMe3's N bonded to 3 C", "eV": {"r²SCAN": -0.22, "RPBE": -0.34, "PBEsol": -0.25}, "initial-state_part_in_r²SCAN_eV": 2.08, "final-state_part_in_r²SCAN_eV": -2.3}], "in_r²SCAN": {"bader_charge_without_and_with_the_hole_e": [-1.16, -1.14], "species'_gain_of_bader_electrons_with_the_hole": 0.27, "correction_for_the_hole's_images_already_included_eV": -0.06}}, {"line": "C 1s", "atom": "C2", "which_is": "C in NMe3, bonded to 3 H and N", "atoms_like_it_with_itself": 3, "bond_lengths_ang": {"H": [1.09, 1.09, 1.1], "N": [1.48]}, "height_over_the_clean_face's_outermost_heavy_atom_ang": 3.1, "binding_energy_eV": {"r²SCAN": 286.32, "RPBE": 286.27, "PBEsol": 286.2}, "shifts": [{"from": "free NMe3's C bonded to 3 H and N", "eV": {"r²SCAN": -1.19, "RPBE": -1.29, "PBEsol": -1.23}, "initial-state_part_in_r²SCAN_eV": 0.96, "final-state_part_in_r²SCAN_eV": -2.15}], "in_r²SCAN": {"bader_charge_without_and_with_the_hole_e": [0.27, -0.83], "species'_gain_of_bader_electrons_with_the_hole": 0.31, "range_of_the_like_atoms'_initial-state_shifts_from_this_one_eV": [-0.01, 0.1], "correction_for_the_hole's_images_already_included_eV": -0.06}}, {"line": "Ti 2p3/2", "atom": "Ti3", "which_is": "surface Ti bonded to 8 Si, and to N of the species", "atoms_like_it_with_itself": 1, "bond_lengths_ang": {"Si": "2.61 to 2.95", "species N": [2.4]}, "height_over_the_clean_face's_outermost_heavy_atom_ang": 0.1, "binding_energy_eV": {"r²SCAN": 454.1, "RPBE": 454.07, "PBEsol": 454.05}, "shifts": [{"from": "the substrate's own line", "eV": {"r²SCAN": 0.74, "RPBE": 0.68, "PBEsol": 0.69}, "initial-state_part_in_r²SCAN_eV": 1.13, "final-state_part_in_r²SCAN_eV": -0.39}], "in_r²SCAN": {"bader_charge_without_and_with_the_hole_e": [1.33, 0.93], "correction_for_the_hole's_images_already_included_eV": 0.0}}], "agreement_of_the_functionals": {"shifts_whose_sign_they_agree_on": 3, "shifts_whose_sign_they_disagree_on": 0, "their_mean_span": "0.10 eV, or 13% of the shifts' mean size"}, "clean_face's_top_atoms'_binding_energies_in_r²SCAN_eV": ["Ti bonded to 8 Si, 0.1 Å deep: 453.74", "Ti bonded to 10 Si, 2.2 Å deep: 453.35", "Ti bonded to 10 Si, 2.1 Å deep: 453.68"], "structure": {"about": "In Å, with z along the outward normal. The atoms with lines are numbered, and the rest of the species and the slab's nearest atoms follow.", "cell_ang": [[12.547, 0.0, 0.0], [-1.763, 12.492, 0.0], [0.0, 0.0, 21.0]], "atoms": ["N1 0.00 0.00 0.00", "C2 1.21 -0.62 0.58", "Ti3 0.13 0.06 -2.40", "C -1.16 -0.78 0.48", "C -0.11 1.36 0.58", "H 1.31 -1.64 0.22", "H 2.09 -0.05 0.29", "H 1.12 -0.64 1.68", "H -2.08 -0.33 0.09", "H -1.20 -0.77 1.57", "H -1.09 -1.80 0.12", "H 0.75 1.95 0.28", "H -0.15 1.29 1.67", "H -1.02 1.84 0.21", "Si 0.96 -2.41 -2.60", "Si -0.29 1.34 -4.65", "Si 0.63 -1.23 -4.69", "Si 2.02 1.99 -2.53", "Si -2.59 0.76 -2.61", "Si 2.92 -0.41 -2.57", "Si -0.72 2.75 -2.54", "Si -1.58 -2.33 -2.64", "Ti -2.07 -0.77 -4.64", "Ti 2.43 0.80 -4.75"]}, "run_times": ["the ground state of a slab in VASP, in PBEsol and then RPBE and then r²SCAN (109 atoms): 1,891 s on 16 vCPUs (AMD EPYC).", "a core hole of a slab in VASP, in PBEsol and then RPBE and then r²SCAN, 3 runs (109 atoms): 2,944 to 4,286 s each on 16 vCPUs (AMD EPYC, Intel Xeon)."]}